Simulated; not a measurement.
{"series": "Ag on Bi's site in different crystals", "what_changes": "the host, in order of its band gap", "about": "These values are gathered from the members' own records, and the series may have further members that aren't given here. A pair of members is compared in the methods that have both. The methods disagree on it if two put it in opposite orders, each by more than any stated margin, and it's otherwise too close to tell if one is within that margin. Signs are counted likewise. A percentage is null where the mean size is within the margin. Agreement between methods doesn't show that they're right.", "quantities": [{"quantity": "the acceptor level, at which it turns negative, in eV above the valence-band top", "methods_and_checks": ["Each member is one guest atom in a supercell at one k-point, corrected for the cell's size, and usually by a larger cell in r²SCAN, which in narrow gaps has four. With VASP its structures were searched for in PBEsol and relaxed in r²SCAN, with rVV10 where that is named. The hybrids HSE06 and DD-RSH-CAM, in our DFT code, start mainly from those and from each other's, and r²SCAN's levels are set against HSE06's band edges, so the three aren't independent. Spin–orbit coupling is left out. Where an element has several sites, members may be on different ones. A value that isn't settled is left out, and the members' own records have further doubts. On 104 measured levels r²SCAN was 14% of the gap off on average, which passed our mark. It missed on 3d metals on a site and in Ge. On 105 measured levels HSE06 was 13% of the gap off on average, which passed our mark. It missed on 3d metals on a site, on interstitials and in Ge. On 98 measured levels DD-RSH-CAM was 16% of the gap off on average, which passed our mark. It missed on 3d metals on a site, on interstitials, in Ge, on single acceptors, on interstitial hydrogen and on 3d metals. The tests of the method as it's run here weren't blind: the calculation, and our rules for which values count, were refined after results on those cases had been seen, though nothing was fitted to them. In earlier blind tests against measurement, all three passed our mark on hydrogen and missed it on single donors, and r²SCAN passed it on 3d metals and missed it on single acceptors. A level in the gap is never negative, so the tally of signs says nothing here."], "members": [{"member": "BiSbTe3 (P2/m)", "note": "A hydrogen-like model gives it in each method.", "r²SCAN+rVV10": 0.0, "HSE06": 0.0, "DD-RSH-CAM": 0.0}, {"member": "Bi2Se3 (R-3m)", "note": "A hydrogen-like model gives it in HSE06 and DD-RSH-CAM. It isn't settled in r²SCAN+rVV10.", "HSE06": 0.0, "DD-RSH-CAM": 0.0}, {"member": "Bi2Te3 (R-3m)", "note": "A hydrogen-like model gives it in DD-RSH-CAM. It isn't settled in r²SCAN+rVV10 and HSE06.", "DD-RSH-CAM": 0.0}, {"member": "SrBi2Ta2O9 (Cmc2_1)", "note": "It is (0/−2) in r²SCAN and HSE06. It isn't settled in DD-RSH-CAM.", "r²SCAN": 1.67, "HSE06": 1.41}], "agreement": {"margin": 0.05, "all methods": {"on_each_member's_sign": {"agree": 1, "disagree": 0, "too_close_to_tell": 2}, "on_each_pair's_order": {"agree": 0, "disagree": 0, "too_close_to_tell": 1}}, "DD-RSH-CAM against HSE06": {"on_each_member's_sign": {"agree": 0, "disagree": 0, "too_close_to_tell": 2}, "on_each_pair's_order": {"agree": 0, "disagree": 0, "too_close_to_tell": 1}, "mean_difference": 0.0, "mean_absolute_difference_as_percent_of_the_mean_size": null, "mean_absolute_difference_in_changes_between_members_as_percent_of_their_mean_size": null}}}, {"quantity": "formation energy from the elements at 0 K, with the Fermi level in mid-gap, in eV", "methods_and_checks": ["The guest comes from its element at 0 K, and any atom that it replaces returns to its own, so no compound limits their chemical potentials. The Fermi level is in the middle of HSE06's gap, and each method has its own lowest charge there. The elements have r²SCAN's structures and magnetic orders in each method, but for weak moments and moves worth under 0.05 eV, and any change that r²SCAN found in a larger supercell is added in each. Unless it's noted otherwise, the r²SCAN and rev-vdW-DF2 values are VASP's, shifted by our DFT code's difference from it on single points in r²SCAN. The HSE06 value comes from the same code and supercells as its levels, with no dispersion forces. The rev-vdW-DF2 value comes from single points in VASP on r²SCAN's structures and spins, at each charge within 0.5 eV of the lowest in r²SCAN. HSE06's and rev-vdW-DF2's formation energies haven't been checked against measurements."], "members": [{"member": "BiSbTe3 (P2/m)", "r²SCAN+rVV10": 0.56, "HSE06": 0.25, "rev-vdW-DF2": 0.63}, {"member": "Bi2Se3 (R-3m)", "r²SCAN+rVV10": 1.35, "HSE06": 1.11, "rev-vdW-DF2": 1.46}, {"member": "Bi2Te3 (R-3m)", "r²SCAN+rVV10": 0.93, "rev-vdW-DF2": 1.02}, {"member": "SrBi2Ta2O9 (Cmc2_1)", "r²SCAN": 3.56, "HSE06": 3.32, "rev-vdW-DF2": 3.69}], "agreement": {"margin": 0.1, "all methods": {"on_each_member's_sign": {"agree": 4, "disagree": 0}, "on_each_pair's_order": {"agree": 5, "disagree": 0}}, "r²SCAN+rVV10 against rev-vdW-DF2": {"on_each_member's_sign": {"agree": 3, "disagree": 0}, "on_each_pair's_order": {"agree": 3, "disagree": 0}, "mean_difference": -0.09, "mean_absolute_difference_as_percent_of_the_mean_size": 8.7, "mean_absolute_difference_in_changes_between_members_as_percent_of_their_mean_size": 4.8}, "HSE06 against rev-vdW-DF2": {"on_each_member's_sign": {"agree": 3, "disagree": 0}, "on_each_pair's_order": {"agree": 3, "disagree": 0}, "mean_difference": -0.367, "mean_absolute_difference_as_percent_of_the_mean_size": 19.0, "mean_absolute_difference_in_changes_between_members_as_percent_of_their_mean_size": 1.0}}}]}